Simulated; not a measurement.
{"formula": "Pd2Bi3", "space_group": "R-3c", "property": "optical response and colour of a metal", "method": {"name": "r²SCAN+rVV10", "program": "dft", "known_error": "In our tests on 21 metals, its reflectance near 633 nm missed the measured one by 4 percentage points in the median, but by 19 to 28 in copper, TiN and AuAl₂, and in an earlier test by 38 in VN."}, "notes": ["The spectrum is that of independent particles, without local fields or spin–orbit coupling. The free electrons' damping isn't calculated, but taken as 0.1 eV. The transitions between bands are smeared by 0.1 eV, and their lifetimes, which would smooth peaks and dips, are left out.", "A reflectance is a flat surface's at normal incidence, and the colour is that of its mirror reflection in daylight. They and ε are means over polarisations. The film is free-standing and has that mean ε, and the sunlight is AM1.5G. The sphere is far smaller than the wavelength, and a value for a range is a mean over photon energy.", "The lowest plasmon is taken as the first energy at which ε₁ rises through zero with an ε₂ under 2, or under 5 if that zero is sharp. The strongest peak of energy loss can lie far higher. Over 8 eV ε₁ often grazes zero, so the plasmon can be many eV wide, and another zero could have counted. Its energy hasn't been tested against measurement."], "values": {"unscreened_plasma_energy_of_free_electrons_eV": 4.49, "least_unscreened_plasma_energy_over_polarisations_eV": 4.39, "polarisation_of_plasmon_and_onset": "none, as they are those of the mean ε", "lowest_plasmon_eV": 13.91, "interband_onset_eV": null, "reflectance_percent": {"450 nm": 63, "550 nm": 69, "633 nm": 74, "650 nm": 75}, "permittivity_at_633_nm": {"ε1": -18, "ε2": 18}, "interband_ε2": {"0.5 eV": 129, "0.75 eV": 91, "1 eV": 69, "1.25 eV": 52, "1.5 eV": 33, "2 eV": 17, "3 eV": 11, "5 eV": 4.0}, "plasmonic_quality_−ε1/ε2_at_633_nm": 0.97, "colour_CIELAB": {"L*": 87, "a*": 0, "b*": 6, "C*": 6}, "sunlight_absorbed_by_an_opaque_piece_percent": 26, "daylight_through_a_10_nm_film_percent": 23, "width_of_hyperbolic_range_eV": 0.0, "absorption_of_a_small_sphere_in_water_um2_per_um3": {"400 to 700 nm": 16, "700 to 1350 nm": 2.5}, "mean_interband_ε2_from_800_to_2500_nm": 73}, "structure": {"cell": {"a": 7.195, "c": 16.778}, "sites": [["Pd", "12c", 0, 0, 0.1641], ["Bi", "18e", 0.3394, 0, 0.25]], "relaxed_in": "r²SCAN+rVV10", "starting_structure": "a calculated one from the Alexandria database"}, "ground_state": {"method": "r²SCAN+rVV10", "program": "dft", "energy_above_hull_meV_per_atom": 59, "magnetic_order": "none"}, "notes_on_the_results": {"notes": ["The free electrons' plasma energy is 4.49 eV (4.4 across c and 4.7 along c). With the transitions between bands, the lowest plasmon lies at 13.91 eV, where the mean ε₁ rises through zero and ε₂, with the free electrons' part, is 1.2.", "The mean ε₂ of the transitions between bands is already over 1 at 0.3 eV, the lowest energy that is looked at, so no onset is given. A clear window, in which it stays under 1 just above the plasmon, is looked for only where the plasmon lies under 5 eV.", "At 633 nm, depending on the polarisation, it reflects 76% across c and 71% along c, a contrast of 4 points by the unrounded values.", "Between 0.5 and 5 eV, a small sphere of it in water absorbs with its most prominent peak at 4.81 eV, where its cross-section for each volume is 126 μm² per μm³ and ε is −2.8 + 3.7i for the polarisation that absorbs most. The sphere's plasmon needs ε₁ near −3.5 and a small ε₂.", "From 0.45 eV to 0.51 eV, ε₁ is negative for one polarisation and positive for another. But to count as hyperbolic it has to be larger in size than ε₂ in both, and no such range is 0.05 eV wide. Within that stretch it comes nearest at 0.48 eV, where ε is 4.6 + 165i across c and −67 + 101i along c."]}, "run_times": {"this_property": ["r²SCAN+rVV10 single point with independent-particle optics (10 atoms, 7×7×7 k-mesh, 173 bands, k·p interpolation between the k-points): 1.9 min on 4 vCPUs (Intel Xeon)."]}}